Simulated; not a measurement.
{"formula": "Ba3P2Se8", "space_group": "P2_1/c", "property": "point defect", "of": {"defect": "F on Se's site", "site": ["Se", "4e", 0.1248, 0.5472, 0.1537]}, "method": {"name": "DD-RSH-CAM supercell at one k-point, with the atoms held where r²SCAN+rVV10 left them after a search in PBEsol, and corrected for its size", "program": "VASP 6.6.1, with our DFT code for the band gap and the permittivities, and pydefect 0.10.1 for the correction", "known_error": "Seventeen donors' levels were 0.19 eV from measured ones on average, but the six deeper than 0.1 eV were 0.4 off and the worst 1.7."}, "notes": ["Charges from +1 to −1 were calculated, in a supercell of 104 atoms whose images lie 13.8 Å apart. There, at one mean-value k-point, away from Γ, VASP relaxed twelve defect structures with PBEsol, and then, with r²SCAN+rVV10, the best at each charge that the defect held. A relaxation stops, often at its first step in the second functional, once it is predicted to gain under 4 meV more in the first or 8 meV in the second, and that gain is counted. One that runs out of steps may have up to 50 meV left. The size correction (after Kumagai and Oba) uses a static permittivity of 11.2 to 13.6 by axis. Of three sites it is on the one that is lowest at a charge of +1, by 0.07 and 0.28 eV in PBEsol. Its other charges were started only there, and on another site its levels may differ. Of the eight sites that Se has, only three were calculated.", "Only the nearest neighbours are listed, so longer bonds may be left out.", "The remaining notes are on the crystal's structure and ground state.", "The gap in r²SCAN+rVV10 is typically 20 to 30% too narrow, by our tests."], "caution": "Some of these results are doubtful; see the notes after them.", "structure": {"cell": {"a": 18.019, "b": 6.888, "c": 12.241, "beta": 89.69}, "sites": [["Ba", "4e", 0.0783, 0.0083, 0.1478], ["Ba", "4e", 0.2545, 0.0682, 0.4719], ["Ba", "4e", 0.4231, 0.516, 0.3271], ["P", "4e", 0.1389, 0.5459, 0.3326], ["P", "4e", 0.3619, 0.0206, 0.1673], ["Se", "4e", 0.0695, 0.716, 0.8975], ["Se", "4e", 0.0908, 0.2309, 0.8927], ["Se", "4e", 0.1248, 0.5472, 0.1537], ["Se", "4e", 0.2486, 0.5856, 0.409], ["Se", "4e", 0.2513, 0.1429, 0.2005], ["Se", "4e", 0.3781, 0.7345, 0.0913], ["Se", "4e", 0.4199, 0.0098, 0.326], ["Se", "4e", 0.421, 0.2345, 0.0646]], "relaxed_in": "r²SCAN+rVV10", "starting_structure": "a calculated one from the Materials Project"}, "values": {"host_band_gap_eV": 2.45, "stable_charges": [1, -1], "transition_levels": [{"charges": "+1/-1", "above_valence_band_eV": 1.68, "below_conduction_band_eV": 0.77}]}, "ground_state": {"method": "r²SCAN+rVV10", "program": "our DFT code", "energy_above_hull_meV_per_atom": 7, "magnetic_order": "none"}, "notes_on_the_results": {"notes": ["VASP then ran DD-RSH-CAM on three of the defect's structures and on the perfect cell, with the atoms held. Those are the states that were stable in r²SCAN or might become so, and the hybrid hasn't tested any other charge. The valence-band top is the perfect cell's highest level, moved by r²SCAN's step from its k-point to the true top, and the gap of 2.5 eV is DD-RSH-CAM's by our DFT code. DD-RSH-CAM's share of exact exchange falls from 100% at short range to 17% at long range, which is the inverse of the crystal's electronic permittivity, and is half way between at 0.4 Å.", "As the Fermi level rises through the gap, the defect's charge goes from +1 to −1. (+1/−1) lies 1.68 eV above the valence-band top and 0.77 eV below the conduction-band bottom. It takes more than one electron at once (negative U), and there the charge 0 lies 0.29 eV higher.", "Counting from the valence-band top, the study from r²SCAN+rVV10's energies, in HSE06's gap of 2.0 eV, has (+1/−1) at 1.19 eV. That puts (+1/−1) 0.84 eV below HSE06's conduction-band bottom.", "At a charge of +1, it has 1 P at 1.65 Å, where Se had 1 P at 2.21 Å, and lies 0.9 Å off the site. At a charge of −1, it has 2 Ba at 2.43 to 2.49 Å, where Se had 1 P at 2.21 Å (of which 1 P is now 3.02 Å away), and lies 1.0 Å off the site, and one Ba atom has moved 1.0 Å towards the defect's site.", "At a charge of +1, DD-RSH-CAM leaves a force of 1.4 eV/Å, net of any in the perfect cell, on an atom, so that state might gain up to some tenths of an eV by relaxing.", "Not every starting structure settled in the search for a distortion that traps an electron at a charge of +1, so a lower state at a charge of 0 may have been missed.", "The remaining notes are on the crystal's structure and ground state.", "Learned potentials relaxed some other structures of this formula and put them higher, and DFT didn't calculate them, so one may still be lower."]}, "run_times": {"this_property": ["Our DFT code, r²SCAN DFPT permittivity and Born charges with their ground state (52 atoms, 12 k-points, further k-points of its own for the field's response): 3.9 min on 16 vCPUs (AMD EPYC).", "Our DFT code, RPA@r²SCAN dielectric matrix at one q-point with its ground state (52 atoms, 2 k-points, 6,338 empty bands, 100 eV screening cutoff): 69 min on 16 vCPUs (AMD EPYC).", "Our DFT code, DD-RSH-CAM single point (52 atoms, 4 k-points): 8.9 min on 32 vCPUs (AMD EPYC).", "Our DFT code, r²SCAN single point, 2 runs (52 atoms): 12 s (8 k-points) and 31 s (30 k-points) on 16 vCPUs (AMD EPYC).", "Our DFT code, r²SCAN single point with band energies, 3 runs (52 atoms): from 19 s (8 k-points, bands at 5 k-points) to 51 s (8 k-points, bands at 32 k-points) on 16 vCPUs (AMD EPYC), summing to 1.7 min.", "Our DFT code, HSE06 single point (52 atoms, 4 k-points): 7.3 min on 32 vCPUs (AMD EPYC).", "Our DFT code, r²SCAN DFPT Γ-point phonons, permittivity and Born charges with their ground state (52 atoms, 12 k-points, further k-points of its own for the field's response): 15 min on 16 vCPUs (AMD EPYC).", "pydefect, finite-size charge corrections, 16 runs: 2 to 3 s each on 4 vCPUs, summing to 40 s.", "Its runs, timed or not, include those on the perfect crystal, and the semilocal search for the defect's structures."]}}